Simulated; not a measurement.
{"formula": "NbSe2Br2", "space_group": "P-1", "property": "Seebeck coefficient against doping and temperature", "of": {"carriers": "holes"}, "method": {"name": "Boltzmann equation at a constant relaxation time, on HSE06's bands with spin–orbit coupling, as our own script fitted them to its levels and r²SCAN's", "program": "The DFT code and BoltzTraP2 26.3.1", "known_error": "In our only tests with gaps over 1 eV in r²SCAN, on three oxides and TiCoSb, whose gaps reach 2.2 eV, it fell short of all 14 measured coefficients, typically by a third."}, "notes": ["BoltzTraP2 interpolated the bands from 443 k-points that symmetry leaves distinct, and misses further points near the edges by about 1 meV.", "Each mass is that of one parabolic band with as many holes and the same conductivity or Seebeck coefficient.", "The values without an axis are for grains of all orientations side by side. In so low a symmetry the axes are the conductivity's principal ones, which are found anew at each doping and temperature.", "While one sign of carrier conducts, the coefficient depends on how the relaxation time changes with energy, and not on its length. The second set of values has scattering in proportion to the density of states, which in doped crystals missed measurements by more, nearly always falling short, and sometimes had the wrong sign.", "The highest power factor is sought among the dopings of 10¹⁷ to 10²¹ per cm³ that give the coefficient the carriers' own sign, and leave the Fermi level within 0.5 eV of the gap.", "Doping only moves the Fermi level in the static crystal's bands, which is crude at 10²¹ per cm³. Phonon drag and polarons are left out, and whether the crystal can be so doped or so heated isn't calculated.", "The remaining notes are on the crystal's structure and ground state.", "The gap in r²SCAN+rVV10 is typically 20 to 30% too narrow, by our tests."], "caution": "Some of these results are doubtful; see the notes after them.", "structure": {"cell": {"a": 6.684, "b": 6.734, "c": 7.418, "alpha": 67.68, "beta": 67.97, "gamma": 60.3}, "sites": [["Nb", "2i", 0.1241, 0.2495, 0.0005], ["Se", "2i", 0.079, 0.5919, 0.6727], ["Se", "2i", 0.2573, 0.4612, 0.1351], ["Br", "2i", 0.1708, 0.9787, 0.7713], ["Br", "2i", 0.4175, 0.8503, 0.2292]], "relaxed_in": "r²SCAN+rVV10", "starting_structure": "a measured one from the Crystallography Open Database"}, "values": {"net_doping_per_cm3": [1e+18, 1e+19, 1e+20, 1e+21], "seebeck_coefficient_microvolt_per_K": {"300 K": [630, 432, 237, 74], "600 K": [704, 506, 308, 118], "900 K": [735, 537, 338, 139]}, "seebeck_coefficient_with_scattering_by_density_of_states_microvolt_per_K": {"300 K": [586, 388, 194, 38], "600 K": [660, 462, 265, 80], "900 K": [701, 503, 305, 113]}, "seebeck_coefficient_by_axis_microvolt_per_K": {"best conducting": {"300 K": [627, 429, 235, 72], "600 K": [700, 502, 304, 113], "900 K": [730, 531, 333, 133]}, "second": {"300 K": [644, 446, 254, 93], "600 K": [729, 530, 333, 141], "900 K": [758, 560, 361, 161]}, "third": {"300 K": [623, 425, 225, 45], "600 K": [679, 481, 283, 90], "900 K": [713, 515, 317, 120]}}, "conductivity_over_relaxation_time_1e18_per_ohm_m_s": {"300 K": [0.015, 0.14, 1.4, 12], "600 K": [0.012, 0.12, 1.2, 9.8], "900 K": [0.0094, 0.094, 0.93, 7.9]}, "conductivity_over_relaxation_time_by_axis_1e18_per_ohm_m_s": {"best conducting": {"300 K": [0.03, 0.3, 3.0, 24], "600 K": [0.024, 0.24, 2.4, 20], "900 K": [0.019, 0.19, 1.8, 15]}, "second": {"300 K": [0.0079, 0.08, 0.8, 8.5], "600 K": [0.0077, 0.077, 0.77, 7.5], "900 K": [0.0069, 0.069, 0.68, 6.4]}, "third": {"300 K": [0.0053, 0.053, 0.51, 3.1], "600 K": [0.0038, 0.037, 0.36, 2.5], "900 K": [0.0027, 0.027, 0.26, 1.9]}}, "undoped_seebeck_coefficient_microvolt_per_K": {"900 K": -288}, "undoped_seebeck_coefficient_with_scattering_by_density_of_states_microvolt_per_K": {"900 K": -372}, "undoped_seebeck_coefficient_by_axis_microvolt_per_K": {"best conducting": {"900 K": -974}, "second": {"900 K": 608}, "third": {"900 K": 142}}, "undoped_conductivity_over_relaxation_time_1e18_per_ohm_m_s": {"900 K": 0.00012}, "undoped_conductivity_over_relaxation_time_by_axis_1e18_per_ohm_m_s": {"best conducting": {"900 K": 0.00019}, "second": {"900 K": 0.00012}, "third": {"900 K": 6.1e-05}}, "undoped_carriers_of_each_sign_per_cm3": {"900 K": 4900000000000000.0}, "fermi_level_below_the_valence_band_top_eV": {"300 K": [-0.13, -0.07, 0.0, 0.11], "600 K": [-0.31, -0.19, -0.07, 0.08], "900 K": [-0.52, -0.34, -0.16, 0.05]}, "conductivity_mass_in_electron_masses": {"300 K": [1.9, 1.9, 2.0, 2.4], "600 K": [2.4, 2.4, 2.4, 2.9], "900 K": [3.0, 3.0, 3.0, 3.6]}, "seebeck_mass_in_electron_masses": {"300 K": [2.9, 2.9, 2.8, 2.6], "600 K": [2.6, 2.5, 2.5, 2.2], "900 K": [2.2, 2.2, 2.1, 1.8]}, "highest_power_factor_over_relaxation_time_1e10_W_per_m_K2_s": {"300 K": 9.5, "600 K": 16, "900 K": 17}, "doping_at_that_power_factor_per_cm3": {"300 K": 3e+20, "600 K": 5e+20, "900 K": 5e+20}, "seebeck_coefficient_at_that_power_factor_microvolt_per_K": {"300 K": 154, "600 K": 180, "900 K": 193}, "gap_of_these_bands_eV": 1.84}, "ground_state": {"method": "r²SCAN+rVV10", "program": "dft", "energy_above_hull_meV_per_atom": 0, "magnetic_order": "none"}, "notes_on_the_results": {"notes": ["The bands are r²SCAN's, corrected by a fit to HSE06's own levels at 44 k-points. Near the edges the fit misses a point that is left out of it by about 2 meV, on average.", "The bands have a gap of 1.84 eV, against a gap of 1.19 eV in r²SCAN with spin–orbit coupling.", "Within 0.3 eV of their top, the valence bands have maxima at the zone-boundary point k = (0, 0.5, 0.5) (one valley). Here k is in the reciprocal axes of the conventional cell. Valleys with a barrier of under 15 meV between them count as one.", "The undoped values hang on the gap, and the coefficient above all on the assumption that electrons and holes have the same relaxation time. At 900 K they hold only for a perfect crystal, since a real one's defects can outnumber so few carriers. At 900 K the coefficient can be tens of μV/K off, since the sums count no state over 18 kT from the Fermi level. At 300 and 600 K the gap is too wide for the sums to give them."]}, "run_times": {"this_property": ["r²SCAN single point (10 atoms, 48 k-points): 10 s on 4 vCPUs (AMD EPYC).", "r²SCAN single point (10 atoms, 168 k-points): 14 s on 16 vCPUs (AMD EPYC).", "r²SCAN single point with band energies (10 atoms, 48 k-points, bands at 156 k-points): 11 s on 16 vCPUs (AMD EPYC).", "r²SCAN single point with band energies, 3 runs (10 atoms, 48 k-points): from 17 s (bands at 30 k-points) to 19 s (bands at 45 k-points) on 4 vCPUs (AMD EPYC), summing to 55 s.", "r²SCAN+SOC single point with band energies, 8 runs (10 atoms, 48 k-points): from 10 s (bands at 20 k-points) to 40 s (bands at 101 k-points) on 16 vCPUs, summing to 3.3 min.", "Gaussian-process model of a hybrid's correction to the bands, 3 runs: 2 to 3 s each on 4 vCPUs (AMD EPYC), summing to 8 s.", "HSE06+SOC single point with band energies, 3 runs (10 atoms, 3×3×3 k-mesh, light settings): from 87 s (bands at 9 k-points) to 2.1 min (bands at 12 k-points) on 16 vCPUs, summing to 5.4 min.", "BoltzTraP2, band interpolation and Boltzmann transport (10 atoms, 8 bands, 443 irreducible k-points): 12 s on 4 vCPUs (AMD EPYC).", "BoltzTraP2, band interpolation and search for valleys (10 atoms, 8 bands, 443 irreducible k-points): 8 s on 4 vCPUs (AMD EPYC).", "Together these used 2.5 vCPU-hours."]}}